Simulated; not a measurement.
{"formula": "CaInMoF6", "space_group": "P-31c", "property": "dielectric response", "method": {"name": "r²SCAN+U (U = 2.7 eV on Mo) finite displacements for the vibrations and the Born charges, by forces and Berry phases, and HSE06 perturbation theory for the electronic permittivity, at 0 K, in its magnetic order", "program": "dft", "known_error": "In our tests of this method on magnetic insulators in which HSE06 gave a value, most of them with a U, the electronic permittivity was typically 5% from the measured one (12 crystals, whose mean errors reached 10%), and the static one typically 7% (15, many measured at room temperature, whose mean errors reached 21%), but no tested crystal had a moment on a 4d or 5d metal."}, "notes": ["Perturbation theory here doesn't take r²SCAN with spin, so the electronic permittivity is HSE06's, on the same structure.", "The indices and the reflectance, at normal incidence, hold well below the gap and above the vibrations, and the polarisability is by Clausius and Mossotti's relation. A single permittivity is a mean over directions, and the single index and the reflectance follow from the mean electronic permittivity. The principal indices are listed lowest first, and the birefringence is their spread.", "Tensors have x along a and y in the plane of a and b, and a Born tensor is that of the atom at its site's listed position, with a row for each direction of the field.", "The listed frequencies are harmonic, at Γ and transverse, with each degenerate set given once. Stability away from Γ wasn't calculated.", "The remaining notes are on the crystal's structure and ground state.", "The gap in r²SCAN+U may be too narrow, but a U on Mo or W can also open a gap in a crystal that is really a metal.", "r²SCAN+U can choose the wrong magnetic order, or give one to a crystal that really has none."], "caution": "The crystal's structure or ground state is in some doubt; see the notes after the results.", "structure": {"cell": {"a": 5.905, "c": 11.023}, "sites": [["Ca", "2c", "1/3", "2/3", 0.25], ["In", "2b", 0, 0, 0], ["Mo", "2d", "2/3", "1/3", 0.25], ["F", "12i", 0.0244, 0.3808, 0.6505]], "relaxed_in": "r²SCAN+U (U = 2.7 eV on Mo)", "starting_structure": "a calculated one from the Alexandria database"}, "values": {"static_permittivity": 10.1, "electronic_permittivity": 2.45, "ionic_permittivity": 7.68, "refractive_index": 1.57, "principal_refractive_indices": [1.553, 1.573, 1.573], "birefringence": 0.02, "reflectance_below_the_gap": 0.049, "electronic_polarisability_Å3_per_formula_unit": 13.0, "static_permittivity_tensor": [[9.28, 0, 0], [0, 9.28, 0], [0, 0, 11.8]], "electronic_permittivity_tensor": [[2.48, 0, 0], [0, 2.48, 0], [0, 0, 2.41]], "born_charges_e": [{"site": "Ca", "mean": 2.41, "tensor": [[2.67, 0, 0], [0, 2.67, 0], [0, 0, 1.91]]}, {"site": "In", "mean": 1.77, "tensor": [[1.65, -0.08, 0], [0.08, 1.65, 0], [0, 0, 1.99]]}, {"site": "Mo", "mean": 3.23, "tensor": [[3.42, 0, 0], [0, 3.42, 0], [0, 0, 2.85]]}, {"site": "F", "mean": -1.24, "tensor": [[-1.12, -0.21, 0.04], [-0.22, -1.46, -0.68], [0.01, -0.7, -1.13]]}], "infrared_active_frequencies_cm-1": [49, 52, 60, 81, 100, 137, 162, 219, 244, 292, 329, 396, 412, 417], "permittivity_that_each_adds": [0.0, 2.02, 2.99, 0.59, 0.0, 0.08, 0.21, 0.04, 0.19, 0.14, 0.52, 0.04, 0.31, 0.54], "other_optical_frequencies_cm-1": [41, 50, 81, 103, 111, 144, 151, 165, 170, 227, 258, 306, 335, 339, 339, 405, 428, 489, 489, 493], "highest_polar_longitudinal_frequency_cm-1": 510}, "ground_state": {"method": "r²SCAN+U", "program": "dft", "energy_above_hull_meV_per_atom": 93, "magnetic_order": "ferromagnetic", "kind_of_order_is_decided_in_this_method": false}, "notes_on_the_results": {"notes": ["Of the 7.68 that the ions add to the mean permittivity, 2.99 comes from the vibration at 60 cm⁻¹ (kinetic energy 68% In, 18% F and 11% Mo) and 2.02 from that at 52 cm⁻¹ (52% In, 34% F and 14% Mo). The polar vibrations' mean frequency, weighted by what each adds and taken over inverse squares, is 67 cm⁻¹.", "The lowest optical vibration's kinetic energy is 47% F, 38% Mo and 15% Ca, and the highest one's 68% F and 26% Mo.", "The structure's symmetry forbids piezoelectricity.", "For comparison, the crystal was relaxed again and calculated wholly in PBEsol, with a U of 4.38 eV on Mo. Its volume there is 0.9% smaller. Its gap on the k-mesh is then 3.60 eV. That gives a mean electronic permittivity of 2.62 and a static one of 9.82, with the lowest vibration at 41 cm⁻¹. That relaxation, and any run in PBEsol with phonons or Berry phases, count in this record's times, but not in its values.", "The remaining notes are on the crystal's structure and ground state.", "The lowest calculated mixture of competing phases rests on the fitted energy of Mo, with which that metal's compounds are usually off by 0.1 eV for each of its atoms, and seldom by over 0.3. Alloys and other metal-rich compounds of Mo are left out in r²SCAN+U, and one of them might lower the mixture.", "The magnetic order is undecided, since the lowest states are too close to rank with confidence.", "The gap depends on the order: in r²SCAN+U and on the same k-points, another state, with opposed spins and no net moment, has a gap that is 0.25 eV wider."]}, "run_times": {"this_property": ["r²SCAN+U finite-difference Γ-point phonons with their ground state (18 atoms, 32 k-points, spin-polarised): 1.9 min on 16 vCPUs (Intel Xeon).", "r²SCAN+U single point with Berry-phase polarisation (18 atoms, 32 k-points, spin-polarised): 22 s on 4 vCPUs (Intel Xeon).", "r²SCAN+U single point with Berry-phase polarisation, 9 runs (18 atoms, 32 k-points, spin-polarised): 10 to 27 s each on 16 vCPUs (Intel Xeon), summing to 2.4 min.", "HSE06 single point (18 atoms, 12 k-points, spin-polarised): 34 s on 16 vCPUs (Intel Xeon).", "HSE06 DFPT permittivity and Born charges with their ground state (18 atoms, 12 k-points, further k-points of its own for the field's response, spin-polarised): 4.0 min on 32 vCPUs (Intel Xeon).", "PBEsol+U single point (18 atoms, 32 k-points, spin-polarised): 14 s on 4 vCPUs (AMD EPYC).", "PBEsol+U relaxation (18 atoms, 32 k-points, spin-polarised, 7 steps): 27 s on 4 vCPUs (AMD EPYC).", "PBEsol+U relaxation (18 atoms, 150 k-points, spin-polarised, 2 steps): 14 s on 16 vCPUs (AMD EPYC).", "PBEsol+U single point with band energies, 3 runs (18 atoms, 150 k-points, spin-polarised): from 11 s (bands at 12 k-points) to 18 s (bands at 42 k-points) on 16 vCPUs (AMD EPYC), summing to 46 s.", "PBEsol+U DFPT Γ-point phonons, permittivity and Born charges with their ground state (18 atoms, 32 k-points, further k-points of its own for the field's response, spin-polarised): 96 s on 16 vCPUs (Intel Xeon).", "Together these used 4.2 vCPU-hours."]}}